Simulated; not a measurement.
{"material": "monolayer ZrS₂ on NbS₂", "family": "contacts to monolayer semiconductors", "design": {"channel": "ZrS2", "contact": "NbS2", "face": null}, "system": "monolayer ZrS₂ on NbS₂", "channel": "ZrS₂", "contact": "NbS₂", "contact_structure": "2H", "contact_face": "(0001)", "method": "One unstrained sheet on a slab of the contact, relaxed in r²SCAN+rVV10 by our DFT code, with 0.1 eV of Gaussian smearing, from a structure that the learned potential PET-MAD had chosen and relaxed. The free sheet's HSE06 band edges, with spin–orbit shifts from r²SCAN in VASP, are placed by the electrostatic potential at the sheet's innermost atoms. The values are the cells' weighted mean.", "check_against_measurements": {"summary": "Against published spectra of 18 monolayers on clean conductors (such as those of Bruix et al.), hole barriers were 0.20 eV off (root mean square, and 0.64 at worst), and the change from one channel to another 0.13 eV off, while three monolayer transistors' electron barriers (Xing et al. and Liu et al.) were 0.16 to 0.63 eV under the calculated ones. The change from one contact to another is much less sure: in those spectra it was 0.23 eV off, no better than predicting no change (0.20), and in devices, mostly of thicker flakes that were calculated as one sheet, it was 0.34 eV off against 0.42, a gain that rests on one laboratory's series, with only 5 of 14 large calculated changes measured at half their size or more. One more measured contact gave no result, as its relaxation didn't settle. A later comparison, with one spectrum each of MoSSe, WSSe, PtTe₂, phosphorene, arsenene and PbI₂ (such as that of Sakano et al.), was worse: their hole barriers were 0.38 eV off (0.73 for phosphorene), and a change of channel 0.41 eV, against 0.73 for predicting none. Beyond those, only the dichalcogenides of Mo and W, PtSe₂, InSe and GaSe were compared. The other properties, the metallic compounds and most of the other contacts weren't.", "properties": {"electron barrier": {"bar": "missed, with an error of 0.23 eV in a change of contact in spectra, against 0.20 for predicting no change, though it met the bar in devices and, over all the spectra, for a change of channel", "least_change_taken_as_resolved": "0.45 eV"}, "hole barrier": {"bar": "missed, with an error of 0.23 eV in a change of contact in spectra, against 0.20 for predicting no change, though it met the bar in devices and, over all the spectra, for a change of channel", "least_change_taken_as_resolved": "0.45 eV"}}, "failed": {"a barrier's change between two contacts, against spectra": "an error in a change of 0.23 eV, against a bar of 0.40 and 0.20 for predicting no change, though it beat that against devices"}}, "limits": "This is an ideal, clean and static contact to an undoped sheet, unlike a metal that is evaporated straight onto one. The free sheet's edges are moved rigidly, which leaves out the contact's screening of the gap and the mixing of their states. Barriers read from transistors can be far lower. Only pure Fe, Co and Ni have spin, and no charge density wave is looked for, though a contact's free top layer can relax into one. The sheet can shift one thin slab's work function by up to about 0.3 eV.", "definitions": "The electron barrier is the sheet's conduction edge less the Fermi level, and the hole barrier the Fermi level less its valence edge. The spacing is between the two facing planes of atoms. The work of separation parts the two without letting either relax.", "free_sheet": {"structure": "1T", "lattice_A": [3.678, 3.678], "ionisation_energy_eV": 7.059, "electron_affinity_eV": 5.073}, "values": {"electron_barrier_eV": 1.132, "hole_barrier_eV": 0.855, "work_function_of_slab_underside_eV": 6.292, "vacuum_level_change_on_adding_sheet_eV": -0.097, "rigid_work_of_separation_J_per_m2": 0.259, "spacing_between_outer_planes_A": 3.244}, "cells": [{"contact_thickness": "2 layers", "contact_strains": [-0.007, -0.007], "area_A2": 152.31, "weight": 0.609, "values": {"electron_barrier_eV": 1.108, "hole_barrier_eV": 0.878, "work_function_of_slab_underside_eV": 6.278, "vacuum_level_change_on_adding_sheet_eV": -0.106, "rigid_work_of_separation_J_per_m2": 0.263, "spacing_between_outer_planes_A": 3.236}, "largest_force_eV_per_A": 0.013, "structure_from_learned_potential": {"cell_A": [[-3.678, 12.741, 0.0], [-9.195, -9.556, 0.0], [0.0, 0.0, 29.416]], "symbols": ["Zr", "S", "S", "Zr", "S", "S", "Zr", "S", "S", "Zr", "S", "S", "Zr", "S", "S", "Zr", "S", "S", "Zr", "S", "S", "Zr", "S", "S", "Zr", "S", "S", "Zr", "S", "S", "Zr", "S", "S", "Zr", "S", "S", "Zr", "S", "S", "S", "S", "S", "S", "S", "S", "S", "S", "S", "S", "S", "S", "S", "S", "S", "S", "Nb", "Nb", "Nb", "Nb", "Nb", "Nb", "Nb", "Nb", "Nb", "Nb", "Nb", "Nb", "Nb", "Nb", "Nb", "Nb", "S", "S", "S", "S", "S", "S", "S", "S", "S", "S", "S", "S", "S", "S", "S", "S", "S", "S", "S", "S", "S", "S", "S", "S", "S", "S", "S", "S", "S", "S", "S", "S", "Nb", "Nb", "Nb", "Nb", "Nb", "Nb", "Nb", "Nb", "Nb", "Nb", "Nb", "Nb", "Nb", "Nb", "Nb", "Nb", "S", "S", "S", "S", "S", "S", "S", "S", "S", "S", "S", "S", "S", "S", "S", "S"], "positions_A": [[-7.663, -6.011, 20.951], [-7.663, -3.879, 22.384], [-5.821, -4.952, 19.516], [-9.5, -2.821, 20.942], [-9.496, -0.702, 22.394], [-7.65, -1.756, 19.508], [-11.338, 0.362, 20.964], [-11.341, 2.488, 22.406], [-9.492, 1.422, 19.529], [-5.821, -2.825, 20.951], [-5.819, -0.703, 22.399], [-3.973, -1.754, 19.52], [-7.655, 0.358, 20.963], [-7.664, 2.482, 22.415], [-5.808, 1.435, 19.541], [-9.5, 3.542, 20.973], [-9.509, 5.678, 22.403], [-7.657, 4.604, 19.548], [-3.978, 0.363, 20.97], [-3.969, 2.491, 22.413], [-2.138, 1.431, 19.526], [-5.819, 3.548, 20.996], [-5.822, 5.686, 22.416], [-3.99, 4.62, 19.541], [-7.666, 6.732, 20.972], [-7.666, 8.865, 22.401], [-5.829, 7.799, 19.532], [-0.304, 0.362, 20.965], [-0.301, 2.496, 22.397], [1.536, 1.413, 19.522], [-2.142, 3.553, 20.962], [-2.134, 5.684, 22.395], [-0.306, 4.612, 19.507], [-3.984, 6.738, 20.97], [-3.981, 8.866, 22.405], [-2.15, 7.805, 19.516], [-5.822, 9.919, 20.966], [-5.818, 12.047, 22.406], [-3.981, 10.982, 19.523], [-2.752, 9.561, 16.291], [-5.039, 7.146, 16.261], [-1.836, 6.355, 16.298], [-7.338, 4.785, 16.227], [-4.15, 3.963, 16.242], [-0.926, 3.177, 16.293], [-9.649, 2.423, 16.26], [-6.455, 1.611, 16.24], [-3.24, 0.795, 16.268], [0.003, 0.011, 16.286], [-8.741, -0.774, 16.296], [-5.527, -1.582, 16.292], [-2.292, -2.392, 16.286], [-7.808, -3.977, 16.313], [-4.57, -4.779, 16.279], [-6.875, -7.148, 16.279], [-3.201, 7.695, 14.722], [-5.503, 5.307, 14.666], [-2.292, 4.504, 14.716], [-7.822, 2.928, 14.666], [-4.603, 2.112, 14.677], [-1.383, 1.323, 14.721], [-10.117, 0.54, 14.722], [-6.906, -0.268, 14.712], [-3.681, -1.071, 14.72], [-4.133, 10.885, 14.726], [-9.192, -2.654, 14.75], [-5.972, -3.45, 14.74], [-6.419, 8.493, 14.713], [-8.275, -5.834, 14.739], [-8.728, 6.118, 14.694], [-11.038, 3.732, 14.71], [-2.759, 9.558, 13.158], [-5.04, 7.179, 13.135], [-1.825, 6.368, 13.165], [-7.359, 4.789, 13.112], [-4.123, 3.973, 13.122], [-0.913, 3.179, 13.161], [-9.677, 2.391, 13.135], [-6.447, 1.579, 13.121], [-3.214, 0.778, 13.141], [-0.007, -0.002, 13.153], [-8.749, -0.803, 13.164], [-5.523, -1.602, 13.16], [-2.293, -2.388, 13.154], [-7.818, -3.977, 13.18], [-4.594, -4.76, 13.151], [-6.907, -7.152, 13.15], [-10.575, -1.327, 10.128], [-3.678, 5.84, 10.128], [-9.655, -4.513, 10.128], [-5.977, 3.451, 10.128], [-2.759, 2.654, 10.128], [-8.736, -7.698, 10.128], [-8.276, 1.062, 10.128], [-5.057, 0.265, 10.128], [-1.839, -0.531, 10.128], [-11.494, 1.858, 10.128], [-7.356, -2.124, 10.128], [-4.138, -2.92, 10.128], [-4.598, 9.025, 10.128], [-6.437, -5.309, 10.128], [-6.896, 6.636, 10.128], [-9.195, 4.247, 10.128], [-3.218, 7.698, 8.569], [-5.517, 5.309, 8.569], [-2.299, 4.513, 8.569], [-7.816, 2.92, 8.569], [-4.598, 2.124, 8.569], [-1.379, 1.327, 8.569], [-10.115, 0.531, 8.569], [-6.896, -0.265, 8.569], [-3.678, -1.062, 8.569], [-4.138, 10.883, 8.569], [-9.195, -2.654, 8.569], [-5.977, -3.451, 8.569], [-6.437, 8.494, 8.569], [-8.276, -5.84, 8.569], [-8.736, 6.105, 8.569], [-11.034, 3.716, 8.569], [-10.575, -1.327, 7.0], [-3.678, 5.84, 7.0], [-9.655, -4.513, 7.0], [-5.977, 3.451, 7.0], [-2.759, 2.654, 7.0], [-8.736, -7.698, 7.0], [-8.276, 1.062, 7.0], [-5.057, 0.265, 7.0], [-1.839, -0.531, 7.0], [-11.494, 1.858, 7.0], [-7.356, -2.124, 7.0], [-4.138, -2.92, 7.0], [-4.598, 9.025, 7.0], [-6.437, -5.309, 7.0], [-6.896, 6.636, 7.0], [-9.195, 4.247, 7.0]]}, "structure_after_dft": {"cell_A": [[-3.678, 12.741, 0.0], [-9.195, -9.556, 0.0], [0.0, 0.0, 29.416]], "symbols": ["Zr", "S", "S", "Zr", "S", "S", "Zr", "S", "S", "Zr", "S", "S", "Zr", "S", "S", "Zr", "S", "S", "Zr", "S", "S", "Zr", "S", "S", "Zr", "S", "S", "Zr", "S", "S", "Zr", "S", "S", "Zr", "S", "S", "Zr", "S", "S", "S", "S", "S", "S", "S", "S", "S", "S", "S", "S", "S", "S", "S", "S", "S", "S", "Nb", "Nb", "Nb", "Nb", "Nb", "Nb", "Nb", "Nb", "Nb", "Nb", "Nb", "Nb", "Nb", "Nb", "Nb", "Nb", "S", "S", "S", "S", "S", "S", "S", "S", "S", "S", "S", "S", "S", "S", "S", "S", "S", "S", "S", "S", "S", "S", "S", "S", "S", "S", "S", "S", "S", "S", "S", "S", "Nb", "Nb", "Nb", "Nb", "Nb", "Nb", "Nb", "Nb", "Nb", "Nb", "Nb", "Nb", "Nb", "Nb", "Nb", "Nb", "S", "S", "S", "S", "S", "S", "S", "S", "S", "S", "S", "S", "S", "S", "S", "S"], "positions_A": [[-7.663, -6.006, 20.902], [-7.661, -3.881, 22.339], [-5.82, -4.952, 19.468], [-9.495, -2.819, 20.893], [-9.496, -0.705, 22.348], [-7.65, -1.756, 19.459], [-11.333, 0.367, 20.909], [-11.343, 2.483, 22.358], [-9.489, 1.423, 19.48], [-5.818, -2.824, 20.9], [-5.816, -0.707, 22.353], [-3.975, -1.754, 19.469], [-7.655, 0.361, 20.918], [-7.661, 2.478, 22.371], [-5.809, 1.436, 19.496], [-9.5, 3.548, 20.931], [-9.51, 5.677, 22.36], [-7.657, 4.604, 19.506], [-3.976, 0.362, 20.92], [-3.966, 2.487, 22.367], [-2.138, 1.432, 19.474], [-5.817, 3.551, 20.95], [-5.818, 5.685, 22.372], [-3.989, 4.619, 19.495], [-7.661, 6.736, 20.93], [-7.664, 8.866, 22.355], [-5.83, 7.796, 19.482], [-0.305, 0.365, 20.91], [-0.3, 2.491, 22.35], [1.54, 1.415, 19.474], [-2.14, 3.554, 20.915], [-2.13, 5.682, 22.35], [-0.305, 4.613, 19.457], [-3.978, 6.742, 20.922], [-3.978, 8.866, 22.356], [-2.148, 7.802, 19.465], [-5.818, 9.92, 20.911], [-5.815, 12.042, 22.356], [-3.981, 10.981, 19.468], [-2.767, 9.567, 16.266], [-5.048, 7.149, 16.187], [-1.85, 6.344, 16.267], [-7.353, 4.787, 16.211], [-4.136, 3.97, 16.225], [-0.937, 3.183, 16.267], [-9.65, 2.408, 16.185], [-6.453, 1.592, 16.224], [-3.236, 0.795, 16.197], [-0.002, -0.007, 16.267], [-8.732, -0.777, 16.266], [-5.532, -1.572, 16.266], [-2.282, -2.389, 16.268], [-7.811, -3.98, 16.236], [-4.579, -4.795, 16.256], [-6.865, -7.159, 16.255], [-3.153, 7.718, 14.682], [-5.521, 5.253, 14.642], [-2.297, 4.507, 14.678], [-7.767, 2.938, 14.642], [-4.642, 2.153, 14.651], [-1.328, 1.337, 14.683], [-10.134, 0.481, 14.679], [-6.904, -0.268, 14.678], [-3.689, -1.126, 14.685], [-4.136, 10.887, 14.689], [-9.236, -2.612, 14.708], [-5.919, -3.436, 14.704], [-6.465, 8.538, 14.677], [-8.293, -5.892, 14.705], [-8.732, 6.113, 14.664], [-11.085, 3.762, 14.677], [-2.771, 9.569, 13.113], [-5.046, 7.176, 13.147], [-1.832, 6.357, 13.121], [-7.369, 4.796, 13.078], [-4.111, 3.979, 13.086], [-0.921, 3.191, 13.12], [-9.67, 2.392, 13.146], [-6.446, 1.566, 13.086], [-3.214, 0.784, 13.154], [-0.007, -0.014, 13.113], [-8.731, -0.8, 13.119], [-5.529, -1.589, 13.121], [-2.28, -2.381, 13.113], [-7.815, -3.98, 13.188], [-4.598, -4.776, 13.112], [-6.89, -7.152, 13.114], [-10.575, -1.327, 10.202], [-3.678, 5.84, 10.202], [-9.655, -4.513, 10.202], [-5.977, 3.451, 10.202], [-2.759, 2.654, 10.202], [-8.736, -7.698, 10.202], [-8.276, 1.062, 10.202], [-5.057, 0.265, 10.202], [-1.839, -0.531, 10.202], [-11.494, 1.858, 10.202], [-7.356, -2.124, 10.202], [-4.138, -2.92, 10.202], [-4.598, 9.025, 10.202], [-6.437, -5.309, 10.202], [-6.896, 6.636, 10.202], [-9.195, 4.247, 10.202], [-3.218, 7.698, 8.647], [-5.517, 5.309, 8.647], [-2.299, 4.513, 8.647], [-7.816, 2.92, 8.647], [-4.598, 2.124, 8.647], [-1.379, 1.327, 8.647], [-10.115, 0.531, 8.647], [-6.896, -0.265, 8.647], [-3.678, -1.062, 8.647], [-4.138, 10.883, 8.647], [-9.195, -2.654, 8.647], [-5.977, -3.451, 8.647], [-6.437, 8.494, 8.647], [-8.276, -5.84, 8.647], [-8.736, 6.105, 8.647], [-11.034, 3.716, 8.647], [-10.575, -1.327, 7.08], [-3.678, 5.84, 7.08], [-9.655, -4.513, 7.08], [-5.977, 3.451, 7.08], [-2.759, 2.654, 7.08], [-8.736, -7.698, 7.08], [-8.276, 1.062, 7.08], [-5.057, 0.265, 7.08], [-1.839, -0.531, 7.08], [-11.494, 1.858, 7.08], [-7.356, -2.124, 7.08], [-4.138, -2.92, 7.08], [-4.598, 9.025, 7.08], [-6.437, -5.309, 7.08], [-6.896, 6.636, 7.08], [-9.195, 4.247, 7.08]]}}, {"contact_thickness": "2 layers", "contact_strains": [0.0109, 0.0109], "area_A2": 187.46, "weight": 0.391, "values": {"electron_barrier_eV": 1.168, "hole_barrier_eV": 0.818, "work_function_of_slab_underside_eV": 6.315, "vacuum_level_change_on_adding_sheet_eV": -0.082, "rigid_work_of_separation_J_per_m2": 0.253, "spacing_between_outer_planes_A": 3.256}, "largest_force_eV_per_A": 0.039, "structure_from_learned_potential": {"cell_A": [[14.712, 0.0, 0.0], [-7.356, 12.741, 0.0], [0.0, 0.0, 29.299]], "symbols": ["Zr", "S", "S", "Zr", "S", "S", "Zr", "S", "S", "Zr", "S", "S", "Zr", "S", "S", "Zr", "S", "S", "Zr", "S", "S", "Zr", "S", "S", "Zr", "S", "S", "Zr", "S", "S", "Zr", "S", "S", "Zr", "S", "S", "Zr", "S", "S", "Zr", "S", "S", "Zr", "S", "S", "Zr", "S", "S", "S", "S", "S", "S", "S", "S", "S", "S", "S", "S", "S", "S", "S", "S", "S", "S", "S", "S", "S", "Nb", "Nb", "Nb", "Nb", "Nb", "Nb", "Nb", "Nb", "Nb", "Nb", "Nb", "Nb", "Nb", "Nb", "Nb", "Nb", "Nb", "Nb", "Nb", "S", "S", "S", "S", "S", "S", "S", "S", "S", "S", "S", "S", "S", "S", "S", "S", "S", "S", "S", "S", "S", "S", "S", "S", "S", "S", "S", "S", "S", "S", "S", "S", "S", "S", "S", "S", "S", "S", "Nb", "Nb", "Nb", "Nb", "Nb", "Nb", "Nb", "Nb", "Nb", "Nb", "Nb", "Nb", "Nb", "Nb", "Nb", "Nb", "Nb", "Nb", "Nb", "S", "S", "S", "S", "S", "S", "S", "S", "S", "S", "S", "S", "S", "S", "S", "S", "S", "S", "S"], "positions_A": [[7.276, 4.95, 20.852], [7.275, 7.073, 22.297], [9.125, 6.018, 19.422], [5.435, 8.133, 20.86], [5.438, 10.264, 22.294], [7.276, 9.193, 19.43], [3.6, 11.319, 20.857], [3.602, 13.449, 22.293], [5.439, 12.382, 19.409], [1.759, 14.507, 20.858], [1.757, 16.634, 22.295], [3.597, 15.571, 19.412], [10.954, 4.948, 20.861], [10.962, 7.078, 22.296], [12.793, 6.006, 19.413], [9.117, 8.134, 20.869], [9.115, 10.266, 22.298], [10.951, 9.204, 19.417], [7.277, 11.32, 20.854], [7.275, 13.446, 22.293], [9.118, 12.385, 19.412], [5.436, 14.503, 20.851], [5.437, 16.629, 22.295], [7.284, 15.564, 19.424], [14.631, 4.947, 20.861], [14.628, 7.078, 22.293], [16.467, 6.018, 19.423], [12.795, 8.133, 20.844], [12.793, 10.256, 22.295], [14.641, 9.2, 19.414], [10.955, 11.319, 20.859], [10.957, 13.448, 22.296], [12.796, 12.376, 19.42], [9.118, 14.503, 20.86], [9.118, 16.633, 22.295], [10.959, 15.572, 19.415], [18.311, 4.949, 20.854], [18.312, 7.075, 22.297], [20.151, 6.012, 19.412], [16.471, 8.134, 20.862], [16.475, 10.262, 22.299], [18.313, 9.197, 19.414], [14.632, 11.318, 20.868], [14.632, 13.451, 22.296], [16.473, 12.386, 19.43], [12.794, 14.505, 20.855], [12.794, 16.634, 22.293], [14.63, 15.569, 19.414], [-4.276, 11.404, 16.172], [-3.898, 8.042, 16.164], [-1.192, 10.075, 16.165], [1.519, 12.071, 16.147], [-0.788, 6.723, 16.167], [1.908, 8.725, 16.17], [4.624, 10.737, 16.17], [-0.418, 3.377, 16.156], [2.31, 5.361, 16.159], [5.008, 7.392, 16.168], [7.73, 9.401, 16.152], [-0.026, 0.01, 16.175], [2.679, 2.012, 16.167], [5.399, 4.029, 16.17], [8.092, 6.045, 16.161], [5.791, 0.692, 16.16], [8.506, 2.688, 16.165], [11.203, 4.705, 16.174], [11.594, 1.342, 16.171], [-3.121, 9.842, 14.623], [-2.728, 6.489, 14.624], [-0.021, 8.509, 14.621], [2.692, 10.508, 14.618], [0.371, 5.158, 14.615], [3.077, 7.165, 14.625], [5.784, 9.176, 14.621], [0.749, 1.797, 14.625], [3.468, 3.802, 14.619], [6.166, 5.822, 14.619], [8.885, 7.828, 14.613], [-6.21, 11.196, 14.622], [3.849, 0.455, 14.625], [6.567, 2.474, 14.618], [9.272, 4.48, 14.625], [-0.416, 11.858, 14.611], [9.665, 1.128, 14.618], [12.36, 3.139, 14.624], [5.401, 12.526, 14.623], [-4.276, 11.409, 13.076], [-3.889, 8.051, 13.073], [-1.186, 10.068, 13.072], [1.53, 12.078, 13.07], [-0.792, 6.719, 13.074], [1.916, 8.725, 13.075], [4.628, 10.739, 13.074], [-0.41, 3.365, 13.076], [2.31, 5.372, 13.072], [5.011, 7.389, 13.075], [7.727, 9.402, 13.073], [-0.02, 0.012, 13.077], [2.686, 2.016, 13.077], [5.401, 4.032, 13.072], [8.107, 6.041, 13.073], [5.785, 0.686, 13.072], [8.505, 2.692, 13.074], [11.207, 4.704, 13.078], [11.598, 1.348, 13.075], [-2.323, 11.624, 10.092], [-1.936, 8.271, 10.092], [0.774, 10.282, 10.092], [3.484, 12.294, 10.092], [1.162, 6.93, 10.092], [3.872, 8.941, 10.092], [6.582, 10.953, 10.092], [1.549, 3.576, 10.092], [4.259, 5.588, 10.092], [6.969, 7.6, 10.092], [-5.033, 9.612, 10.092], [1.936, 0.224, 10.092], [4.646, 2.235, 10.092], [7.356, 4.247, 10.092], [10.066, 6.259, 10.092], [7.743, 0.894, 10.092], [10.454, 2.906, 10.092], [-1.549, 4.918, 10.092], [13.551, 1.565, 10.092], [-3.097, 9.836, 8.552], [-2.71, 6.482, 8.552], [0.0, 8.494, 8.552], [2.71, 10.506, 8.552], [0.387, 5.141, 8.552], [3.097, 7.153, 8.552], [5.808, 9.165, 8.552], [0.774, 1.788, 8.552], [3.484, 3.8, 8.552], [6.195, 5.812, 8.552], [8.905, 7.824, 8.552], [-6.195, 11.177, 8.552], [3.872, 0.447, 8.552], [6.582, 2.459, 8.552], [9.292, 4.471, 8.552], [-0.387, 11.847, 8.552], [9.679, 1.118, 8.552], [12.39, 3.13, 8.552], [5.42, 12.518, 8.552], [-2.323, 11.624, 7.0], [-1.936, 8.271, 7.0], [0.774, 10.282, 7.0], [3.484, 12.294, 7.0], [1.162, 6.93, 7.0], [3.872, 8.941, 7.0], [6.582, 10.953, 7.0], [1.549, 3.576, 7.0], [4.259, 5.588, 7.0], [6.969, 7.6, 7.0], [-5.033, 9.612, 7.0], [1.936, 0.224, 7.0], [4.646, 2.235, 7.0], [7.356, 4.247, 7.0], [10.066, 6.259, 7.0], [7.743, 0.894, 7.0], [10.454, 2.906, 7.0], [-1.549, 4.918, 7.0], [13.551, 1.565, 7.0]]}, "structure_after_dft": {"cell_A": [[14.712, 0.0, 0.0], [-7.356, 12.741, 0.0], [0.0, 0.0, 29.299]], "symbols": ["Zr", "S", "S", "Zr", "S", "S", "Zr", "S", "S", "Zr", "S", "S", "Zr", "S", "S", "Zr", "S", "S", "Zr", "S", "S", "Zr", "S", "S", "Zr", "S", "S", "Zr", "S", "S", "Zr", "S", "S", "Zr", "S", "S", "Zr", "S", "S", "Zr", "S", "S", "Zr", "S", "S", "Zr", "S", "S", "S", "S", "S", "S", "S", "S", "S", "S", "S", "S", "S", "S", "S", "S", "S", "S", "S", "S", "S", "Nb", "Nb", "Nb", "Nb", "Nb", "Nb", "Nb", "Nb", "Nb", "Nb", "Nb", "Nb", "Nb", "Nb", "Nb", "Nb", "Nb", "Nb", "Nb", "S", "S", "S", "S", "S", "S", "S", "S", "S", "S", "S", "S", "S", "S", "S", "S", "S", "S", "S", "S", "S", "S", "S", "S", "S", "S", "S", "S", "S", "S", "S", "S", "S", "S", "S", "S", "S", "S", "Nb", "Nb", "Nb", "Nb", "Nb", "Nb", "Nb", "Nb", "Nb", "Nb", "Nb", "Nb", "Nb", "Nb", "Nb", "Nb", "Nb", "Nb", "Nb", "S", "S", "S", "S", "S", "S", "S", "S", "S", "S", "S", "S", "S", "S", "S", "S", "S", "S", "S"], "positions_A": [[7.274, 4.948, 20.83], [7.273, 7.068, 22.272], [9.121, 6.012, 19.396], [5.434, 8.133, 20.834], [5.433, 10.26, 22.271], [7.271, 9.192, 19.402], [3.597, 11.319, 20.829], [3.6, 13.443, 22.271], [5.436, 12.382, 19.382], [1.757, 14.505, 20.833], [1.755, 16.626, 22.274], [3.593, 15.568, 19.387], [10.952, 4.948, 20.837], [10.955, 7.074, 22.274], [12.789, 6.006, 19.391], [9.114, 8.133, 20.837], [9.112, 10.26, 22.273], [10.952, 9.2, 19.393], [7.274, 11.32, 20.829], [7.273, 13.439, 22.271], [9.114, 12.383, 19.387], [5.435, 14.503, 20.828], [5.434, 16.625, 22.273], [7.278, 15.562, 19.4], [14.63, 4.949, 20.835], [14.628, 7.073, 22.273], [16.463, 6.014, 19.397], [12.792, 8.133, 20.828], [12.793, 10.254, 22.274], [14.634, 9.193, 19.39], [10.952, 11.319, 20.835], [10.952, 13.444, 22.274], [12.791, 12.373, 19.394], [9.114, 14.503, 20.833], [9.116, 16.628, 22.271], [10.957, 15.57, 19.39], [18.31, 4.948, 20.83], [18.31, 7.071, 22.273], [20.149, 6.006, 19.388], [16.47, 8.133, 20.834], [16.472, 10.256, 22.272], [18.311, 9.194, 19.386], [14.63, 11.318, 20.835], [14.628, 13.444, 22.272], [16.47, 12.384, 19.402], [12.791, 14.505, 20.831], [12.792, 16.628, 22.272], [14.625, 15.566, 19.39], [-4.255, 11.378, 16.131], [-3.883, 8.049, 16.136], [-1.155, 10.062, 16.166], [1.544, 12.068, 16.085], [-0.771, 6.711, 16.167], [1.911, 8.712, 16.142], [4.646, 10.752, 16.163], [-0.386, 3.368, 16.099], [2.33, 5.358, 16.108], [5.058, 7.378, 16.136], [7.747, 9.385, 16.095], [-0.011, -0.004, 16.178], [2.69, 2.021, 16.122], [5.419, 4.023, 16.189], [8.122, 6.027, 16.118], [5.814, 0.683, 16.125], [8.506, 2.657, 16.137], [11.229, 4.719, 16.135], [11.63, 1.331, 16.162], [-3.053, 9.826, 14.593], [-2.674, 6.506, 14.595], [-0.032, 8.491, 14.594], [2.765, 10.467, 14.591], [0.359, 5.191, 14.585], [3.114, 7.193, 14.595], [5.75, 9.191, 14.589], [0.75, 1.731, 14.589], [3.548, 3.803, 14.591], [6.168, 5.755, 14.593], [8.923, 7.806, 14.582], [-6.221, 11.24, 14.592], [3.863, 0.442, 14.596], [6.548, 2.504, 14.593], [9.304, 4.431, 14.595], [-0.431, 11.811, 14.585], [9.729, 1.16, 14.587], [12.345, 3.1, 14.594], [5.438, 12.522, 14.594], [-4.257, 11.381, 13.067], [-3.878, 8.055, 13.049], [-1.151, 10.056, 13.025], [1.548, 12.071, 13.08], [-0.778, 6.711, 13.025], [1.912, 8.712, 13.057], [4.646, 10.754, 13.032], [-0.384, 3.36, 13.073], [2.328, 5.365, 13.072], [5.057, 7.372, 13.058], [7.74, 9.387, 13.071], [-0.011, -0.006, 13.018], [2.698, 2.023, 13.067], [5.42, 4.024, 13.011], [8.128, 6.023, 13.062], [5.809, 0.679, 13.061], [8.499, 2.661, 13.052], [11.23, 4.718, 13.066], [11.633, 1.334, 13.033], [-2.323, 11.624, 10.128], [-1.936, 8.271, 10.128], [0.774, 10.282, 10.128], [3.484, 12.294, 10.128], [1.162, 6.93, 10.128], [3.872, 8.941, 10.128], [6.582, 10.953, 10.128], [1.549, 3.576, 10.128], [4.259, 5.588, 10.128], [6.969, 7.6, 10.128], [-5.033, 9.612, 10.128], [1.936, 0.224, 10.128], [4.646, 2.235, 10.128], [7.356, 4.247, 10.128], [10.066, 6.259, 10.128], [7.743, 0.894, 10.128], [10.454, 2.906, 10.128], [-1.549, 4.918, 10.128], [13.551, 1.565, 10.128], [-3.097, 9.836, 8.592], [-2.71, 6.482, 8.592], [0.0, 8.494, 8.592], [2.71, 10.506, 8.592], [0.387, 5.141, 8.592], [3.097, 7.153, 8.592], [5.808, 9.165, 8.592], [0.774, 1.788, 8.592], [3.484, 3.8, 8.592], [6.195, 5.812, 8.592], [8.905, 7.824, 8.592], [-6.195, 11.177, 8.592], [3.872, 0.447, 8.592], [6.582, 2.459, 8.592], [9.292, 4.471, 8.592], [-0.387, 11.847, 8.592], [9.679, 1.118, 8.592], [12.39, 3.13, 8.592], [5.42, 12.518, 8.592], [-2.323, 11.624, 7.043], [-1.936, 8.271, 7.043], [0.774, 10.282, 7.043], [3.484, 12.294, 7.043], [1.162, 6.93, 7.043], [3.872, 8.941, 7.043], [6.582, 10.953, 7.043], [1.549, 3.576, 7.043], [4.259, 5.588, 7.043], [6.969, 7.6, 7.043], [-5.033, 9.612, 7.043], [1.936, 0.224, 7.043], [4.646, 2.235, 7.043], [7.356, 4.247, 7.043], [10.066, 6.259, 7.043], [7.743, 0.894, 7.043], [10.454, 2.906, 7.043], [-1.549, 4.918, 7.043], [13.551, 1.565, 7.043]]}}], "notes_on_the_results": {"notes": ["in the first cell, the contact's top layer has distorted, by up to 0.07 Å, as in a charge density wave that fits this cell or by the sheet's pull, while the slab's bottom was held flat, so the barriers and the step in the vacuum level include any change that this makes in the contact", "in the second cell, the contact's top layer has distorted, by up to 0.07 Å, as in a charge density wave that fits this cell or by the sheet's pull, while the slab's bottom was held flat, so the barriers and the step in the vacuum level include any change that this makes in the contact"]}, "run_times": ["starting structure from the learned potential PET-MAD, 2 runs (135 to 162 atoms): 39 to 44 s each on 16 vCPUs (AMD EPYC, Intel Xeon).", "r²SCAN+rVV10 relaxation in our DFT code, 2 runs (135 to 162 atoms): 1,144 to 2,063 s each on 60 vCPUs (AMD EPYC).", "r²SCAN+rVV10 single point in our DFT code, 2 runs (135 to 162 atoms): 207 to 214 s each on 60 vCPUs (AMD EPYC).", "r²SCAN+rVV10 single points on the whole and its two parts in our DFT code, 2 runs (135 to 162 atoms): 167 to 231 s each on 60 vCPUs (AMD EPYC)."]}